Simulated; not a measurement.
{"series": "Exchange of Me in SiMe4 with a co-reactant, in the gas", "what_changes": "the co-reactant", "about": "These values are gathered from the members' own records, and the series may have further members that aren't given here. A pair of members is compared in the methods that have both. The methods disagree on it if two put it in opposite orders, each by more than any stated margin, and it's otherwise too close to tell if one is within that margin. Signs are counted likewise. A percentage is null where the mean size is within the margin. Agreement between methods doesn't show that they're right.", "quantities": [{"quantity": "the reaction's enthalpy at 298 K, in kJ/mol", "methods_and_checks": ["Single points, in Gaussian bases, on PBE0-D3(BJ) structures, with shared vibrational and spin–orbit terms. CCSD(T) is in a triple-zeta basis, with MP2's correction to quadruple zeta. A member may never have been made. The check that follows covers only the members that are marked as within it. On 30 measured exchange enthalpies (nearly all the mean, per ligand, of replacing all of a centre's halides, methyls or hydrides with HF or water), ωB97M-V is off by a mean of 5 kJ/mol (11%), and passes the marks that were set beforehand."], "members": [{"member": "HF, which leaves F on the centre and gives H–Me", "note": "It's within the check.", "ωB97M-V": -152.7, "PBE0-D3(BJ)": -143.6, "r²SCAN-D4": -157.8, "ωB97M(2)": -152.4, "CCSD(T)": -152.3}, {"member": "NH3, which leaves NH2 on the centre and gives H–Me", "note": "It's within the check.", "ωB97M-V": -56.4, "PBE0-D3(BJ)": -52.1, "r²SCAN-D4": -57.2, "ωB97M(2)": -57.0, "CCSD(T)": -57.4}, {"member": "H2O, which leaves OH on the centre and gives H–Me", "note": "It's within the check.", "ωB97M-V": -102.2, "PBE0-D3(BJ)": -95.3, "r²SCAN-D4": -105.7, "ωB97M(2)": -102.9, "CCSD(T)": -103.1}, {"member": "H2S, which leaves SH on the centre and gives H–Me", "ωB97M-V": -64.6, "PBE0-D3(BJ)": -68.6, "r²SCAN-D4": -69.4, "ωB97M(2)": -66.0, "CCSD(T)": -65.4}], "agreement": {"margin": 4.0, "all methods": {"on_each_member's_sign": {"agree": 4, "disagree": 0}, "on_each_pair's_order": {"agree": 6, "disagree": 0}}, "PBE0-D3(BJ) against ωB97M-V": {"on_each_member's_sign": {"agree": 4, "disagree": 0}, "on_each_pair's_order": {"agree": 6, "disagree": 0}, "mean_difference": 4.07, "mean_absolute_difference_as_percent_of_the_mean_size": 6.5, "mean_absolute_difference_in_changes_between_members_as_percent_of_their_mean_size": 12.8}, "r²SCAN-D4 against ωB97M-V": {"on_each_member's_sign": {"agree": 4, "disagree": 0}, "on_each_pair's_order": {"agree": 6, "disagree": 0}, "mean_difference": -3.55, "mean_absolute_difference_as_percent_of_the_mean_size": 3.8, "mean_absolute_difference_in_changes_between_members_as_percent_of_their_mean_size": 4.3}, "ωB97M(2) against ωB97M-V": {"on_each_member's_sign": {"agree": 4, "disagree": 0}, "on_each_pair's_order": {"agree": 6, "disagree": 0}, "mean_difference": -0.6, "mean_absolute_difference_as_percent_of_the_mean_size": 0.8, "mean_absolute_difference_in_changes_between_members_as_percent_of_their_mean_size": 1.6}, "CCSD(T) against ωB97M-V": {"on_each_member's_sign": {"agree": 4, "disagree": 0}, "on_each_pair's_order": {"agree": 6, "disagree": 0}, "mean_difference": -0.575, "mean_absolute_difference_as_percent_of_the_mean_size": 0.8, "mean_absolute_difference_in_changes_between_members_as_percent_of_their_mean_size": 1.3}}}, {"quantity": "the saddle point's enthalpy over the separate reactants at 298 K, in kJ/mol", "methods_and_checks": ["Single points, in Gaussian bases, on PBE0-D3(BJ) structures, with shared vibrational and spin–orbit terms. CCSD(T) is in a triple-zeta basis, with MP2's correction to quadruple zeta. A member may never have been made. The check that follows covers only the members that are marked as within it. A check on 9 measured activation energies (of β-hydride elimination from alkyls of B, Al and Ga, and of the decay of SiH4, Si2H6 and GeH4) missed its marks, as only 5 gave a saddle in PBE0. With ωB97M-V added for such saddles, 9 of the same cases give one, and ωB97M-V is off by a mean of 10 kJ/mol (6.3%), and most on Si2H6, whose saddle lies under its products. Its changes between like molecules are 83% off, and too few are clear for a verdict. Any complex of the two reactants isn't calculated here. Where a Lewis acid meets a base such as NH3 or H2O, the barrier from their complex can be higher by 100 kJ/mol or more."], "members": [{"member": "HF, which leaves F on the centre and gives H–Me", "ωB97M-V": 141.2, "PBE0-D3(BJ)": 138.3, "r²SCAN-D4": 126.3, "ωB97M(2)": 149.5, "CCSD(T)": 155.3}, {"member": "NH3, which leaves NH2 on the centre and gives H–Me", "ωB97M-V": 217.8, "PBE0-D3(BJ)": 208.6, "r²SCAN-D4": 207.3, "ωB97M(2)": 224.0, "CCSD(T)": 223.2}, {"member": "H2O, which leaves OH on the centre and gives H–Me", "ωB97M-V": 196.9, "PBE0-D3(BJ)": 190.2, "r²SCAN-D4": 181.5, "ωB97M(2)": 204.0, "CCSD(T)": 205.3}, {"member": "H2S, which leaves SH on the centre and gives H–Me", "ωB97M-V": 216.6, "PBE0-D3(BJ)": 198.8, "r²SCAN-D4": 197.5, "ωB97M(2)": 223.5, "CCSD(T)": 223.4}], "agreement": {"margin": 4.0, "all methods": {"on_each_member's_sign": {"agree": 4, "disagree": 0}, "on_each_pair's_order": {"agree": 5, "disagree": 0, "too_close_to_tell": 1}}, "PBE0-D3(BJ) against ωB97M-V": {"on_each_member's_sign": {"agree": 4, "disagree": 0}, "on_each_pair's_order": {"agree": 5, "disagree": 0, "too_close_to_tell": 1}, "mean_difference": -9.15, "mean_absolute_difference_as_percent_of_the_mean_size": 4.7, "mean_absolute_difference_in_changes_between_members_as_percent_of_their_mean_size": 18.9}, "r²SCAN-D4 against ωB97M-V": {"on_each_member's_sign": {"agree": 4, "disagree": 0}, "on_each_pair's_order": {"agree": 5, "disagree": 0, "too_close_to_tell": 1}, "mean_difference": -15.0, "mean_absolute_difference_as_percent_of_the_mean_size": 7.8, "mean_absolute_difference_in_changes_between_members_as_percent_of_their_mean_size": 10.5}, "ωB97M(2) against ωB97M-V": {"on_each_member's_sign": {"agree": 4, "disagree": 0}, "on_each_pair's_order": {"agree": 5, "disagree": 0, "too_close_to_tell": 1}, "mean_difference": 7.12, "mean_absolute_difference_as_percent_of_the_mean_size": 3.7, "mean_absolute_difference_in_changes_between_members_as_percent_of_their_mean_size": 2.6}, "CCSD(T) against ωB97M-V": {"on_each_member's_sign": {"agree": 4, "disagree": 0}, "on_each_pair's_order": {"agree": 5, "disagree": 0, "too_close_to_tell": 1}, "mean_difference": 8.68, "mean_absolute_difference_as_percent_of_the_mean_size": 4.5, "mean_absolute_difference_in_changes_between_members_as_percent_of_their_mean_size": 11.1}}}]}